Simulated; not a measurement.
{"formula": "WS2", "space_group": "P6_3/mmc", "property": "point defect", "of": {"defect": "interstitial Si"}, "method": {"name": "HSE06 supercell at one k-point, with the atoms relaxed from where r²SCAN+rVV10 left them after a search in PBEsol, and corrected for its size, with r²SCAN+rVV10's changes of energy in a larger supercell of 114 atoms", "program": "VASP 6.6.1, with our DFT code for the band gap and the permittivities, and pydefect 0.10.1 for the correction", "known_error": "This sort of defect wasn't checked systematically, but donors' levels deeper than 0.1 eV were 0.3 eV from measured ones on average, and anion vacancies' 0.5 eV; those tests had no larger supercell and no relaxation in the hybrid. This method failed a later check on impurities of many sorts, though it would have passed without the cases in Ge. It missed 11 of 52 measured levels, and we allowed at most a fifth. With each missed one put at a band edge, it was off by 17% of the gap on average, and a guess of mid-gap by 24%. That leaves out 54 more, which it hadn't settled or hadn't been run for. Of the 33 in hosts other than Ge it missed 2, and was off by 9%, against that guess's 24%."}, "notes": ["Charges from +4 to −2 were calculated, in a supercell of 54 atoms whose images lie 9.5 Å apart. There, at one mean-value k-point, away from Γ, VASP relaxed 30 defect structures with PBEsol, and then, with r²SCAN+rVV10, the best at each charge that the defect held. A relaxation stops, often at its first step in the second functional, once it is predicted to gain under 4 meV more in the first or 8 meV in the second, and that gain is counted. One that runs out of steps may have up to 50 meV left. The size correction (after Kumagai and Oba) uses a static permittivity of 5.4 to 13.3 by axis.", "Each charge's spin was chosen at a k-point that splits degenerate levels, and in PBEsol unless another came close there, so a higher one may be the true one. Only its likeliest places were calculated, so a lower one may have been missed. Only the nearest neighbours are listed, so longer bonds may be left out.", "The remaining notes are on the crystal's structure and ground state.", "The gap in r²SCAN+rVV10 is typically 20 to 30% too narrow, by our tests."], "caution": "Some of these results are doubtful; see the notes after them.", "structure": {"cell": {"a": 3.17, "c": 12.492}, "sites": [["W", "2c", "1/3", "2/3", 0.25], ["S", "4f", "1/3", "2/3", 0.6249]], "relaxed_in": "r²SCAN+rVV10", "starting_structure": "a measured one from the Crystallography Open Database"}, "values": {"host_band_gap_eV": 1.59, "stable_charges": null, "transition_levels": [{"charges": "+2/+1", "above_valence_band_eV": 0.9, "below_conduction_band_eV": 0.69}, {"charges": "+1/-2", "above_valence_band_eV": null, "below_conduction_band_eV": null}]}, "ground_state": {"method": "r²SCAN+rVV10", "program": "our DFT code", "energy_above_hull_meV_per_atom": 0, "magnetic_order": "none"}, "notes_on_the_results": {"notes": ["VASP then relaxed the perfect cell and five of the defect's structures in HSE06, on the same lattice but without dispersion forces. The perfect cell's atoms moved by up to 0.02 Å, which gained 0.13 eV, and the defect's structures were given the same moves beforehand. The valence-band top is the perfect cell's highest level, moved by r²SCAN's step from its k-point to the true top. The gap of 1.59 eV is HSE06's by our DFT code on r²SCAN's structure, plus the 0.01 eV by which relaxing widened it at the cell's k-point. These values leave out spin–orbit coupling, which narrows the ground state's gap by 0.05 eV.", "The study in r²SCAN has these doubts. The closed shell at a charge of 0 came out unstable beside a stable open one, from whose structure it wasn't started. So a lower form or spin of it may have been missed, and its energy and levels aren't settled. That charge may be the lowest in mid-gap, so the energy there isn't settled. The hybrid started only from its structures, so a level beside a charge of 0 isn't settled here either.", "With r²SCAN+rVV10, VASP also relaxed the states that are stable or nearly so in a larger supercell, of 114 atoms whose images lie 13.8 Å apart, and corrected them likewise. That changed their energies by +0.16 eV at +2, −0.03 eV at +1, −0.09 eV at 0, +0.01 eV at −1 and +0.07 eV at −2. HSE06 wasn't run in that cell, and its energies at those charges are given the same changes. A still larger cell might move a level by up to as much again, either way.", "As the Fermi level rises through the gap, the defect's charge seems to go from +2 to +1, then −2. (+2/+1) lies 0.90 eV above the valence-band top and 0.69 eV below the conduction-band bottom. (+1/−2) isn't settled, and came out 1.00 eV above the valence-band top and 0.58 eV below the conduction-band bottom. It takes more than one electron at once (negative U), and there the charge 0 lies 0.26 eV higher and −1 lies 0.17 eV higher.", "Counting from the valence-band top, the study from r²SCAN+rVV10's energies, in HSE06's gap of 1.58 eV on r²SCAN's structure, has (+2/+1) at 0.82 eV; (+1/−2) at 1.05 eV. Not all of that study's levels are settled.", "At a charge of +2, it has 6 S at 2.45 Å. At a charge of +1, with one unpaired electron and 62% of the atoms' spin on four W and one Si, it has 6 S at 2.45 Å. At a charge of −2, it has 1 S at 1.93 Å, and one S atom has moved 1.3 Å away from it.", "The defect's own relaxation in HSE06 gained 0.00 eV at +2, 0.00 eV at +1, 0.01 eV at 0, 0.01 eV at −1 and 0.01 eV at −2.", "The following capture's numbers are only for information, and aren't settled, since one of its two states isn't counted as stable. At a charge of −2 the defect can capture a hole from the valence-band top, which frees 0.83 eV. The atoms then move, by 2.9 amu^½ Å in mass-weighted distance, and give 0.12 eV to phonons, so the emission peaks at 0.71 eV. By the forces that set off that motion, the phonons' mean energy is 23 meV, and so the Huang–Rhys factor is 5.2. That makes the band 0.12 eV wide at half its height in the cold, and 0.19 eV at 300 K. The two states' parabolas cross 1.1 eV up, which is the classical barrier to capture without light. Any error in HSE06's gap passes into these energies. This capture is at the level (−1/−2), 0.83 eV above the valence-band top and 0.76 eV below the conduction-band bottom. That isn't among the levels above, since the state at a charge of −1 misses being stable by 0.17 eV where it comes nearest. In that state, with one unpaired electron and 71% of the atoms' spin on one S and two W, it has 1 S at 1.94 Å and 1 W at 2.36 Å, and one S atom has moved 1.4 Å away from it.", "At a charge of 0 at least one starting structure didn't settle, or rearranged the whole cell, and is left out.", "This defect has no settled list of stable charges in r²SCAN+rVV10, HSE06 or DD-RSH-CAM, so the functionals aren't compared on those, or on whether it has donor or acceptor levels. The one level that can be compared is (+2/+1): r²SCAN+rVV10, HSE06 and DD-RSH-CAM put it 52%, 57% and 56% of the way up their gaps, and differ by 5% of the gap. Levels that aren't settled in r²SCAN+rVV10, HSE06 or DD-RSH-CAM are left out of this comparison, and the functionals may differ more on those. These results aren't independent: each hybrid starts from r²SCAN+rVV10's structures and spins and tries no other charge, and r²SCAN+rVV10 takes HSE06's band edges.", "Across a series of dopants between the atoms in this crystal, r²SCAN+rVV10, HSE06 and DD-RSH-CAM only partly agree on the trend of the levels that all three give as values. Among 6 dopants, 10 pairs of those levels have the same charges and lie at least 5% of the gap apart in some functional, and all three put 7 of these pairs in the same order. That leaves out any level that one of them doesn't settle, on which they may agree less. On whether a dopant can turn positive, negative, both or neither anywhere in the gap, they agree for 10 of the 11 whose stable charges all three give."]}, "run_times": {"this_property": ["Our DFT code, r²SCAN single point, 2 runs (6 atoms): 5 s (98 k-points) and 5 s (432 k-points) on 4 vCPUs (AMD EPYC).", "Our DFT code, r²SCAN single point with band energies, 4 runs (6 atoms): from 4 s (98 k-points, bands at 7 k-points) to 5 s (98 k-points, bands at 21 k-points) on 4 vCPUs (AMD EPYC), summing to 18 s.", "Our DFT code, HSE06 single point with band energies (6 atoms, 243 k-points, bands at 4 k-points): 33 s on 16 vCPUs (AMD EPYC).", "Our DFT code, r²SCAN DFPT Γ-point phonons, permittivity and Born charges with their ground state (6 atoms, 243 k-points, further k-points of its own for the field's response): 18 s on 16 vCPUs (AMD EPYC).", "pydefect, finite-size charge corrections, 38 runs: 2 to 4 s each on 4 vCPUs (AMD EPYC), summing to 90 s.", "Its runs, timed or not, include those on the perfect crystal, and the semilocal search for the defect's structures."]}}